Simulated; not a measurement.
{"formula": "Ru2Sn3", "space_group": "P-4c2", "property": "surface energy and work function", "of": {"face": "(1 0 2)", "terminations": ["half a plane of Sn, with Sn at 0.39 Å and Sn at 1.13 Å beneath it as cut", "half a plane of Sn, with Sn at 0.27 Å and Sn at 0.84 Å beneath it as cut"]}, "method": {"name": "r²SCAN on a slab", "program": "dft", "known_error": "In our r²SCAN tests, work functions were 0.2 eV too low on average and up to 0.7 (37 faces of 16 crystals), and five elements' mean surface energies within 21% of measurement; compounds' are untested."}, "notes": ["The surface stress is rough: in our test on one face of a metal, it went from 0.8 to 1.9 N/m with the mesh and the thickness.", "The cut leaves half of one plane on each side, and a face that ends in a whole plane can have very different values.", "The cut breaks 19.3 Ru–Sn (2.58 to 3.37 Å) and 11.2 Sn–Sn (3.15 to 3.27 Å) bonds per nm², for the two new faces together.", "The slab's two sides differ, so its energy and stress are their means, and any pair of numbers is in the order of the terminations.", "The slab is bare and stoichiometric. A learned potential (PET-OMat) chose its cut and starting positions, from which r²SCAN relaxed it, with its middle held. A reconstruction may have been missed, and no other thickness was tried.", "The values leave out spin–orbit coupling."], "caution": "Some of these results are doubtful; see the notes after them.", "values": {"mean_surface_energy_J_per_m2": 1.33, "work_function_eV": [4.38, 4.34], "mean_tensile_surface_stress_averaged_over_directions_N_per_m": 1.5, "outer_atoms_move_out_from_slab_middle_A": [{"Sn": -0.14}, {"Sn": -0.14}]}, "structure": {"cell": {"a": 6.196, "c": 9.973}, "sites": [["Ru", "2a", 0, 0, 0.25], ["Ru", "2d", 0.5, 0.5, 0], ["Ru", "4i", 0, 0.5, 0.1238], ["Sn", "4e", 0.3205, 0.3205, 0.25], ["Sn", "8j", 0.1582, 0.2782, 0.9159]], "relaxed_in": "r²SCAN", "starting_structure": "a measured one from the Crystallography Open Database", "slab": {"atoms": 60, "thickness_A": 11.7, "surface_cell": {"a": 6.2, "b": 15.91, "gamma": 90.0}}}, "ground_state": {"method": "r²SCAN", "program": "dft", "energy_above_hull_meV_per_atom": 0, "magnetic_order": "none"}, "notes_on_the_results": {"notes": ["Relaxing forms new Ru–Sn bonds of 2.81 Å in place of severed ones.", "It moves Sn atoms by up to 1.1 Å, so the values are of a face that has rearranged, and may no longer end as it was cut.", "Another cut of this face gives 1.31 J/m², as the mean of its two sides.", "The remaining notes are on the crystal's structure and ground state.", "The ground state's bands, in r²SCAN, touch or overlap only slightly, and that functional can close a real gap.", "Spin–orbit coupling takes the ground state's density of states at the Fermi level from 0.04 to 0.00 per eV per atom."]}, "run_times": {"this_property": ["The learned potential PET-OMat, first guess at the structure, which DFT may not use (20 atoms): 15 s on 4 vCPUs (AMD EPYC).", "The learned potential PET-OMat, screening and relaxations of candidate slabs, 4 runs: from 62 s (at most 112 atoms, 1 face) to 3.1 min (at most 112 atoms, 12 faces) on 16 vCPUs (Intel Xeon), summing to 6.9 min.", "r²SCAN relaxation in a fixed cell, 7 runs (cell with vacuum): from 1.9 min (40 atoms, 24 k-points, 7 steps) to 9.3 min (80 atoms, 12 k-points, 12 steps) on 16 vCPUs (AMD EPYC), summing to 27 min.", "r²SCAN single point, 12 runs: from 36 s (20 atoms, 567 k-points) to 4.3 min (80 atoms, 30 k-points, cell with vacuum) on 16 vCPUs (AMD EPYC), summing to 25 min.", "Together these used 16 vCPU-hours.", "These runs were for 7 cuts of its faces together."]}}